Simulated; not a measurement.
{"formula": "La2Ag2O2TeS", "space_group": "P4mm", "property": "relaxed structure and formation energy", "method": {"name": "r²SCAN", "program": "dft", "known_error": "On compounds other than oxides and halides in our tests, it missed measured formation enthalpies by 0.06 eV per atom and volumes by 1.6% on average. Its competing phases and elements may have used one too. Put on one zero, their energies agreed within 0.13 meV per atom in nine of ten, but about one magnetic run in fifty ended in another state."}, "notes": ["A learned potential took the relaxation's first steps, and DFT finished it. No distortion of lower symmetry was looked for, except any that an order of spins or orbitals brings, so the crystal may be unstable against one.", "The values with spin–orbit coupling rest on a further run, with no atom moved. All the others leave it out.", "The hull is built from a list of measured and predicted phases of these elements, in the same method. Most of those were relaxed by a learned potential and then loosely by DFT, which in a few left the potential's cell as it was.", "In our tests the cohesive energies of 22 transition metals missed by 0.4 eV per atom on average, and a compound carries its elements' errors in proportion.", "A label such as La1 counts that element's sites, in the structure's order.", "Our list of phases has no other structure of this formula, so none was compared.", "r²SCAN puts Cu's and Ag's filled d levels too high, so such a compound's gap is typically 0.6 to 1.1 eV too narrow, and can close.", "With spin–orbit coupling a gap in r²SCAN is usually too narrow, so it needn't be nearer the real one than the gap without."], "values": {"formation_energy_eV_per_atom": -2.162, "energy_above_hull_meV_per_atom": 39, "cohesive_energy_eV_per_atom": 5.23, "band_gap_eV": 1.54, "gap_is_direct": true, "least_direct_gap_eV": 1.54, "density_g_per_cm3": 6.91, "volume_Å3_per_atom": 20.59, "magnetic_order": "none", "formation_energy_with_spin_orbit_eV_per_atom": -2.16, "band_gap_with_spin_orbit_eV": 1.37, "least_direct_gap_with_spin_orbit_eV": 1.37, "dimensions_of_bonding": 3, "is_polar": true, "nearest_neighbours_Å": {"La–O": 2.39, "Ag–S": 2.69, "Ag–Te": 2.89}, "neighbours": {"Ag": "2 S at 2.69 Å, 2 Te at 2.89 Å and 4 Ag at 2.94 Å [AgS₂Te₂ tetrahedron, angles 92 to 116°]", "La1": "4 O at 2.40 Å and 4 S at 3.31 Å", "La2": "4 O at 2.39 Å and 4 Te at 3.50 Å [LaO₄Te₄ square antiprism]", "O": "4 La (2 at 2.39 and 2 at 2.40 Å)", "Te": "4 Ag at 2.89 Å and 4 La at 3.50 Å", "S": "4 Ag at 2.69 Å and 4 La at 3.31 Å"}, "shortest_distances_of_other_pairs_Å": {"La–La": 3.79, "Ag–La": 3.84}, "lowest_mixture_of_other_formulas": [{"formula": "La2O2S", "space_group": "P-3m1", "share_of_atoms": 0.625, "formation_energy_eV_per_atom": -3.46, "structure_is_from": "the Materials Project"}, {"formula": "Ag2Te", "space_group": "P2_1/c", "share_of_atoms": 0.375, "formation_energy_eV_per_atom": -0.103, "structure_is_from": "our own calculations"}], "energy_above_that_mixture_meV_per_atom": 39}, "structure": {"cell": {"a": 4.154, "c": 9.546}, "sites": [["Ag", "2c", 0.5, 0, 0], ["La", "1a", 0, 0, 0.3389], ["La", "1b", 0.5, 0.5, 0.589], ["O", "2c", 0.5, 0, 0.4658], ["Te", "1a", 0, 0, 0.7891], ["S", "1b", 0.5, 0.5, 0.1791]], "relaxed_in": "r²SCAN", "before_relaxation": {"source": "a calculated one from the Open Quantum Materials Database", "space_group": "P4mm", "cell": {"a": 4.16, "c": 9.409}, "sites": [["Ag", "2c", 0.5, 0, 0], ["La", "1a", 0, 0, 0.3377], ["La", "1b", 0.5, 0.5, 0.5903], ["O", "2c", 0.5, 0, 0.4658], ["Te", "1a", 0, 0, 0.7867], ["S", "1b", 0.5, 0.5, 0.1802]]}}, "notes_on_the_results": {"notes": ["Through its 2 Te and 2 S, Ag shares edges with 4 Ag and 4 La, and corners with 4 Ag (Ag–Te/S–Ag 92 to 101°) and 8 La. Through its 4 O and 4 S, La1 shares faces with 4 La, edges with 4 Ag and 4 La, and corners with 8 Ag and 4 La. Through its 4 O and 4 Te, La2 shares faces with 4 La, edges with 4 Ag and 4 La, and corners with 8 Ag and 4 La.", "The formation energy is relative to fcc Ag, double hcp La, O₂ molecules, trigonal Te and orthorhombic S₈.", "No moments survive from a start with parallel spins.", "The band gap is direct, at Γ."]}, "run_times": {"relaxation_and_ground_state": ["The learned potential PET-MAD, first guess at the structure, which DFT may not use (8 atoms): 8 s on 4 vCPUs (AMD EPYC).", "r²SCAN single point, 3 runs (8 atoms): from 10 s (32 k-points) to 18 s (64 k-points, spin-polarised) on 4 vCPUs (AMD EPYC), summing to 44 s.", "r²SCAN relaxation (8 atoms, 64 k-points, 5 steps): 15 s on 4 vCPUs (AMD EPYC).", "r²SCAN single point with band energies, 2 runs (8 atoms, 64 k-points): 11 s (bands at 3 k-points) and 16 s (bands at 58 k-points) on 4 vCPUs (AMD EPYC).", "r²SCAN+SOC single point with band energies (8 atoms, 32 k-points, bands at 10 k-points): 25 s on 4 vCPUs (AMD EPYC).", "r²SCAN+SOC single point with band energies (8 atoms, 32 k-points, with a search for the band edges over many further k-points): 10 s on 16 vCPUs (AMD EPYC).", "Together these used 11 vCPU-minutes."]}}